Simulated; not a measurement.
{"formula": "MgAg2In", "space_group": "Fm-3m", "property": "vacancy", "of": {"defect": "Ag vacancy", "charge": 0}, "method": {"name": "r²SCAN supercell, relaxed in a fixed cell", "program": "dft", "known_error": "In 25 pure metals the vacancy's energy was 0.3 eV from the measured one on average and up to 1.1 eV off; no alloy or metallic compound was checked, and of magnetic compounds only two oxides, whose O vacancies were 0.3 and 0.9 eV too high."}, "notes": ["It is in a supercell of 48 atoms that repeats every 9.5 Å.", "In the compound the chemical potential of Ag is at most its element's, and wherever it is lower, the vacancy costs less by as much."], "caution": "Some of these results are doubtful; see the notes after them.", "values": {"formation_energy_with_its_atom_put_in_its_element_eV": 0.15, "the_same_with_no_atom_moved_eV": 0.29, "element_as": "fcc Ag (space group Fm-3m)", "change_of_net_moment_muB": 0.0}, "structure": {"cell": {"a": 6.69}, "sites": [["Mg", "4a", 0, 0, 0], ["Ag", "8c", 0.25, 0.25, 0.25], ["In", "4b", 0.5, 0.5, 0.5]], "relaxed_in": "r²SCAN", "starting_structure": "a calculated one from the Materials Project"}, "ground_state": {"method": "r²SCAN", "program": "dft", "energy_above_hull_meV_per_atom": 0, "magnetic_order": "none"}, "notes_on_the_results": {"notes": ["The energy with no atom moved is rough, since it adds the gain by relaxing as found on the relaxation's coarser k-points.", "Relaxing moves the nearest atoms: 4 Mg by 0.11 Å inwards; 4 In by 0.11 Å inwards; 6 Ag by 0.02 Å outwards on average.", "The final run's finer k-points lowered the vacancy's energy by 0.12 eV, which is included. A learned potential (PET-OMat) gave DFT its first guess, and found no other low minimum by pushing the atoms around this vacancy."]}, "run_times": {"this_property": ["The learned potential PET-OMat, relaxations of a supercell with a vacancy (47 atoms, 1 defect position): 28 s on 16 vCPUs (AMD EPYC).", "r²SCAN relaxation in a fixed cell, 2 runs (18 k-points): 28 s (47 atoms, 3 steps) and 37 s (48 atoms, 4 steps) on 16 vCPUs (AMD EPYC).", "r²SCAN single point, 4 runs (47 atoms): from 23 s (18 k-points) to 1.9 min (144 k-points) on 16 vCPUs (AMD EPYC), summing to 4.2 min.", "r²SCAN single point, 2 runs (4 atoms): 5 s (6×6×6 k-mesh) and 7 s (12×12×12 k-mesh) on 4 vCPUs (AMD EPYC).", "Together these used 93 vCPU-minutes.", "Its runs, timed or not, include those on the perfect crystal, but not any shared ones behind its element's energy."]}}